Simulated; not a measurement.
{"formula": "CeRu2P2", "space_group": "I4/mmm", "property": "Mössbauer parameters", "of": {"nucleus": "99Ru"}, "method": {"name": "r²SCAN", "program": "dft", "known_error": "In our tests its isomer shifts missed 11 measured ones by 0.06 mm/s on average, of a range of 1.9."}, "notes": ["The parameters are for atoms at rest. Velocities are for the γ ray of 89.4 keV. The coupling is eQVzz, for the excited level's tabulated quadrupole moment Q of +231 mb (Stone, IAEA, INDC(NDS)-0833, 2021).", "The hyperfine field rests on the calculated magnetic order, leaves out its orbital and dipolar parts, which can be as large, and isn't given as a value. In our tests on two oxides, with parallel spins, it was 0.9 and 2.9 times the measured one.", "The isomer shift is against Ru metal, from the density at the nucleus by a straight line that is fitted to the measured shifts of 11 sites. Four of those are complex ions, which we calculated in salts of our own choice. We haven't compared this nucleus's calculated couplings with measured ones.", "Spin–orbit coupling is left out, which can move the gradients at and beside Ce. In our tests it moved some heavy elements' by next to nothing, and Bi's in Bi₂Se₃ by over half.", "The gradients are those of the magnetic state, whose order, uneven filling of the orbitals or slight distortion can give a site a gradient or an asymmetry that the structure's symmetry forbids.", "The remaining notes are on the crystal's structure and ground state.", "r²SCAN leaves the 4f electron of trivalent Ce at the Fermi level, which can make an insulator a metal. A partly filled 4f shell has several states in r²SCAN, and a calculation can end in one that is up to 0.1 eV per atom above the lowest.", "r²SCAN can give a metal moments that are too large, or that the real one lacks, and can choose the wrong order."], "caution": "The crystal's structure or ground state is in some doubt; see the notes after the results.", "values": {"sites": {"Ru": {"isomer_shift_mm_per_s": -0.44, "quadrupole_coupling_mm_per_s": 0.0, "Vzz_1e21_V_per_m2": 0.055, "asymmetry": 0, "Vzz_axis": "along c", "contact_hyperfine_field_T": null}}}, "structure": {"cell": {"a": 4.059, "c": 9.802}, "sites": [["Ce", "2a", 0, 0, 0], ["Ru", "4d", 0, 0.5, 0.25], ["P", "4e", 0, 0, 0.3714]], "relaxed_in": "r²SCAN", "starting_structure": "a calculated one from the Materials Project"}, "ground_state": {"method": "r²SCAN", "program": "dft", "energy_above_hull_meV_per_atom": 0, "magnetic_order": "ferromagnetic", "kind_of_order_is_decided_in_this_method": false}, "notes_on_the_results": {"notes": ["At Ru the calculation gives a contact hyperfine field of +1.1 T, counted as positive along the crystal's net spin moment.", "By Löwdin's projections, Ru's d orbitals hold 7.48 electrons, and dxy + dx²−y² − (dxz + dyz)/2 − dz² is −0.13, with z along the axis of Vzz. These counts move charge from anions to cations, so they compare only between sites with like neighbours, and to about 0.03 electron. A positive imbalance makes Vzz more positive, but uneven p orbitals, which aren't counted, often outweigh it.", "The remaining notes are on the crystal's structure and ground state.", "Learned potentials relaxed some other structures of this formula and put them higher, and DFT didn't calculate them, so one may still be lower.", "The magnetic order is undecided, since the lowest states are too close to rank with confidence."]}, "run_times": {"this_property": ["r²SCAN single point with electric field gradients (5 atoms, 4,800 k-points, spin-polarised): 60 s on 16 vCPUs (AMD EPYC).", "r²SCAN single point with electric field gradients (5 atoms, 2,304 k-points, spin-polarised): 84 s on 4 vCPUs (AMD EPYC).", "r²SCAN single point (5 atoms, 1,152 k-points, spin-polarised): 48 s on 4 vCPUs (AMD EPYC).", "Together these used 25 vCPU-minutes."]}}